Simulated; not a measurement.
{"material": "amorphous Si₀.₆La₀.₄O₁.₈ on 4H-SiC", "family": "amorphous insulators on GaN and silicon carbide", "design": {"channel": "4H-SiC", "host": "Si", "guest": "La", "share": 0.4, "nitrogen": 0}, "what": "one cell of amorphous Si₀.₆La₀.₄O₁.₈", "formula": "La16O72Si24", "method": "Quenched from the melt with the learned potential PET-MAD, which also gave the vibrations, and relaxed with its cell in r²SCAN (our DFT code). The gap with vibrations is from one snapshot, so its difference from the gap at rest is noisy. A gap is at Γ. It passes over one filled level for every 20 anions, and up to as many empty ones that are spread over fewer than ten atoms. The optical permittivity is from r²SCAN in VASP.", "check_against_measurements": {"summary": "Barriers for holes were compared with 18 photoemission values from three groups, mostly of simple oxides on GaN. A change of insulator within one group's values was 0.63 eV off, against 1.03 eV for predicting no change, but among the metal oxides alone it was hardly better than predicting no change. Barriers for electrons failed the same check (1.6 eV off, no better than no change), and oxynitrides, the interface's own dipole and the other properties are unchecked.", "properties": {"barrier for holes": {"bar": "missed, with an error in a change of 0.63 eV, where 0.5 was allowed and predicting no change gives 1.03", "least_change_taken_as_resolved": "0.65 eV"}}, "failed": {"barrier for electrons": "an error in a change of 1.63 eV, against a bar of 0.50 and 1.60 for predicting no change"}}, "known_limit": "Against 12 measured cases on GaN and SiC, ten of this method's conduction edges were within about 0.8 eV, as often high as low. MgO's was about 3 eV too low, and that of an oxide of Al and Ti 1.5 eV too high. So a change in the barrier for electrons between insulators was no better than predicting none.", "caveats": ["By our own rule, a cell is partly crystallised if its cations' strongest Bragg peak is over half a perfect crystal's. Glassy ones have 0.15 to 0.4 of it, and some lie between.", "The hybrid's gaps of these glasses can miss those of real films by about 2 eV either way. Silica's is 9.9 eV against a measured 8.9 (Afanas'ev and Stesmans, 2000), and MgO's barriers on GaN are 2.3 eV for holes and 0.1 for electrons, against a measured 1.2 and 2.8 (Supardan and colleagues, 2019)."], "quench_ps": 13.8, "partly_crystallised": false, "density_g_cm3": 4.095, "optical_permittivity_zz": 2.964, "gap_ev": {"r2scan": 4.725, "hse06": 5.968, "dielectric_dependent_pbe0": 7.557, "dielectric_dependent_pbe0_with_vibrations": 7.269}, "cations": {"La": {"anions_around": 7.25, "median_bond_angstrom": 2.502}, "Si": {"anions_around": 4.0, "median_bond_angstrom": 1.628}}, "largest_force_left_ev_angstrom": 0.033, "structure_from_learned_potential": {"lattice_angstrom": [[11.798, 0.0, 0.0], [0.0, 11.798, 0.0], [0.0, 0.0, 11.798]], "sites_fractional": [["O", 0.8997, 0.7903, 0.6867], ["O", 0.4, 0.8735, 0.5785], ["O", 0.1491, 0.5908, 0.0392], ["Si", 0.3615, 0.6784, 0.3482], ["La", 0.8694, 0.776, 0.8839], ["O", 0.9024, 0.5766, 0.86], ["O", 0.8515, 0.8508, 0.2232], ["Si", 0.7653, 0.7395, 0.2099], ["La", 0.6132, 0.7749, 0.4563], ["O", 0.5683, 0.2129, 0.7561], ["La", 0.23, 0.9763, 0.0716], ["O", 0.9647, 0.7531, 0.0585], ["O", 0.2338, 0.6777, 0.3949], ["La", 0.647, 0.0614, 0.8727], ["La", 0.0164, 0.9015, 0.5297], ["La", 0.9997, 0.238, 0.6617], ["Si", 0.1417, 0.6317, 0.4854], ["O", 0.1476, 0.6384, 0.818], ["Si", 0.2972, 0.2272, 0.1089], ["O", 0.4164, 0.3469, 0.8693], ["O", 0.2215, 0.8, 0.9521], ["O", 0.0436, 0.483, 0.7004], ["Si", 0.6115, 0.2894, 0.3926], ["Si", 0.9397, 0.0447, 0.9538], ["O", 0.515, 0.3926, 0.3792], ["O", 0.8371, 0.6312, 0.2478], ["O", 0.0046, 0.9422, 0.8792], ["La", 0.7244, 0.042, 0.2178], ["O", 0.622, 0.2202, 0.2766], ["O", 0.4005, 0.3156, 0.1298], ["O", 0.5643, 0.5446, 0.0626], ["O", 0.8439, 0.1, 0.8793], ["O", 0.1382, 0.8675, 0.6961], ["O", 0.3897, 0.0605, 0.6944], ["O", 0.718, 0.0158, 0.42], ["Si", 0.9583, 0.8678, 0.1337], ["Si", 0.6204, 0.7542, 0.7842], ["O", 0.2409, 0.4572, 0.274], ["O", 0.1807, 0.3041, 0.0698], ["O", 0.5958, 0.2422, 0.9668], ["O", 0.6866, 0.7137, 0.6668], ["La", 0.3294, 0.865, 0.7884], ["O", 0.4632, 0.9482, 0.9145], ["O", 0.0364, 0.7154, 0.486], ["O", 0.6181, 0.9774, 0.0668], ["O", 0.5883, 0.1958, 0.495], ["Si", 0.4532, 0.0077, 0.5907], ["Si", 0.0927, 0.9721, 0.7713], ["O", 0.0077, 0.4748, 0.2595], ["O", 0.4075, 0.0321, 0.4579], ["Si", 0.6789, 0.0889, 0.5279], ["O", 0.2089, 0.9384, 0.4481], ["O", 0.31, 0.1486, 0.9971], ["O", 0.9315, 0.3222, 0.484], ["O", 0.6116, 0.4194, 0.8158], ["La", 0.6053, 0.3511, 0.1241], ["La", 0.4443, 0.53, 0.7727], ["O", 0.4897, 0.7437, 0.7524], ["La", 0.6915, 0.3367, 0.646], ["O", 0.769, 0.1442, 0.6121], ["O", 0.0234, 0.119, 0.4392], ["Si", 0.2108, 0.6636, 0.9396], ["O", 0.1901, 0.2189, 0.6069], ["O", 0.8865, 0.963, 0.0535], ["O", 0.5247, 0.7694, 0.0334], ["O", 0.388, 0.6457, 0.2233], ["O", 0.7337, 0.708, 0.0746], ["O", 0.5901, 0.9996, 0.5976], ["O", 0.403, 0.9288, 0.1331], ["O", 0.3386, 0.6114, 0.9264], ["Si", 0.3387, 0.9048, 0.4536], ["Si", 0.6099, 0.6647, 0.0197], ["Si", 0.8188, 0.7066, 0.6178], ["Si", 0.0734, 0.2573, 0.9944], ["O", 0.2029, 0.6196, 0.6082], ["O", 0.2004, 0.027, 0.8352], ["La", 0.2822, 0.2174, 0.7909], ["Si", 0.1663, 0.5438, 0.7189], ["O", 0.9119, 0.2294, 0.2699], ["La", 0.2285, 0.1541, 0.4247], ["O", 0.0166, 0.0433, 0.6828], ["La", 0.8509, 0.513, 0.4039], ["O", 0.1054, 0.3009, 0.3532], ["O", 0.1006, 0.5044, 0.449], ["O", 0.2636, 0.453, 0.7399], ["La", 0.331, 0.5059, 0.1078], ["Si", 0.5, 0.9062, 0.0424], ["O", 0.7194, 0.3596, 0.4372], ["Si", 0.8663, 0.2867, 0.1505], ["O", 0.5336, 0.469, 0.5904], ["O", 0.6467, 0.6578, 0.8828], ["O", 0.8514, 0.5708, 0.6337], ["O", 0.7804, 0.1927, 0.1036], ["O", 0.0913, 0.2724, 0.8608], ["O", 0.8057, 0.7398, 0.4871], ["O", 0.9653, 0.3233, 0.0558], ["Si", 0.9824, 0.2399, 0.3885], ["O", 0.3986, 0.8146, 0.37], ["O", 0.6549, 0.7852, 0.2738], ["O", 0.0714, 0.9176, 0.1821], ["Si", 0.9134, 0.5035, 0.7449], ["Si", 0.5365, 0.5076, 0.4595], ["La", 0.9539, 0.548, 0.0884], ["O", 0.2625, 0.1479, 0.2162], ["O", 0.8013, 0.406, 0.1688], ["O", 0.0393, 0.1216, 0.0139], ["Si", 0.546, 0.3056, 0.8564], ["O", 0.8614, 0.3779, 0.741], ["O", 0.4419, 0.6104, 0.4409], ["O", 0.688, 0.865, 0.8268], ["O", 0.6511, 0.5774, 0.4285], ["Si", 0.1211, 0.4383, 0.3273]]}, "structure_after_r2scan": {"lattice_angstrom": [[12.058, -0.33, 0.018], [-0.33, 11.494, -0.083], [0.018, -0.083, 11.856]], "sites_fractional": [["O", 0.9068, 0.78, 0.6999], ["O", 0.3842, 0.8873, 0.5871], ["O", 0.1513, 0.5955, 0.0396], ["Si", 0.3694, 0.6803, 0.3569], ["La", 0.8601, 0.7698, 0.8908], ["O", 0.9035, 0.5694, 0.8652], ["O", 0.8537, 0.854, 0.2224], ["Si", 0.7628, 0.7391, 0.2126], ["La", 0.6229, 0.789, 0.4655], ["O", 0.5956, 0.2104, 0.7703], ["La", 0.231, 0.9778, 0.0759], ["O", 0.9593, 0.7463, 0.061], ["O", 0.2427, 0.6744, 0.4018], ["La", 0.6734, 0.0807, 0.9052], ["La", 0.0205, 0.8756, 0.5261], ["La", 0.9811, 0.2219, 0.651], ["Si", 0.1516, 0.6128, 0.486], ["O", 0.144, 0.6347, 0.8194], ["Si", 0.2935, 0.2352, 0.1039], ["O", 0.4204, 0.3377, 0.8489], ["O", 0.2233, 0.8068, 0.9483], ["O", 0.0379, 0.4829, 0.6952], ["Si", 0.6217, 0.2934, 0.3956], ["Si", 0.953, 0.0373, 0.9443], ["O", 0.5277, 0.3939, 0.3771], ["O", 0.8264, 0.6268, 0.2472], ["O", 0.01, 0.9308, 0.8715], ["La", 0.7258, 0.0368, 0.2302], ["O", 0.6334, 0.2215, 0.2801], ["O", 0.3975, 0.329, 0.1244], ["O", 0.5545, 0.5473, 0.061], ["O", 0.8681, 0.101, 0.8697], ["O", 0.14, 0.8542, 0.6865], ["O", 0.3931, 0.0867, 0.6959], ["O", 0.7063, 0.0053, 0.4289], ["Si", 0.9569, 0.8684, 0.1308], ["Si", 0.6204, 0.7674, 0.7869], ["O", 0.2332, 0.4544, 0.258], ["O", 0.1832, 0.3109, 0.0619], ["O", 0.5893, 0.2622, 0.9767], ["O", 0.6898, 0.7189, 0.6742], ["La", 0.337, 0.879, 0.7939], ["O", 0.4683, 0.9555, 0.9224], ["O", 0.0367, 0.6768, 0.4788], ["O", 0.6146, 0.9821, 0.0822], ["O", 0.5941, 0.1986, 0.4975], ["Si", 0.4469, 0.0242, 0.5936], ["Si", 0.0936, 0.9595, 0.7601], ["O", 0.0094, 0.4854, 0.2697], ["O", 0.4008, 0.0453, 0.4622], ["Si", 0.6751, 0.0893, 0.5334], ["O", 0.2084, 0.9314, 0.4404], ["O", 0.3043, 0.1513, 0.9944], ["O", 0.9311, 0.3149, 0.4718], ["O", 0.6088, 0.4317, 0.8135], ["La", 0.5966, 0.3644, 0.1374], ["La", 0.443, 0.5312, 0.7687], ["O", 0.494, 0.7551, 0.748], ["La", 0.6917, 0.3475, 0.6498], ["O", 0.7714, 0.1479, 0.6095], ["O", 0.008, 0.1056, 0.4268], ["Si", 0.2107, 0.6663, 0.936], ["O", 0.1738, 0.2156, 0.5953], ["O", 0.8906, 0.9538, 0.0407], ["O", 0.5188, 0.7724, 0.0392], ["O", 0.3952, 0.651, 0.2314], ["O", 0.7251, 0.7142, 0.0784], ["O", 0.5792, 0.0025, 0.5986], ["O", 0.3986, 0.9304, 0.1374], ["O", 0.3353, 0.6188, 0.9181], ["Si", 0.3359, 0.9099, 0.4579], ["Si", 0.6031, 0.6722, 0.0212], ["Si", 0.8178, 0.7031, 0.6284], ["Si", 0.0753, 0.2566, 0.9914], ["O", 0.2063, 0.6163, 0.6107], ["O", 0.1981, 0.0279, 0.82], ["La", 0.2657, 0.2264, 0.78], ["Si", 0.1631, 0.5402, 0.7196], ["O", 0.8928, 0.213, 0.2607], ["La", 0.2134, 0.1521, 0.4184], ["O", 0.0167, 0.025, 0.6718], ["La", 0.8642, 0.5266, 0.4114], ["O", 0.0914, 0.2879, 0.3276], ["O", 0.1279, 0.4767, 0.4513], ["O", 0.2557, 0.4493, 0.7425], ["La", 0.3305, 0.5193, 0.1043], ["Si", 0.496, 0.9117, 0.0495], ["O", 0.7259, 0.3712, 0.443], ["Si", 0.8594, 0.2732, 0.1378], ["O", 0.5291, 0.4658, 0.5907], ["O", 0.6388, 0.6681, 0.8852], ["O", 0.8415, 0.5623, 0.6429], ["O", 0.7784, 0.1717, 0.0844], ["O", 0.0839, 0.2749, 0.8584], ["O", 0.82, 0.7455, 0.4997], ["O", 0.969, 0.3136, 0.0581], ["Si", 0.9717, 0.2279, 0.3754], ["O", 0.4071, 0.8209, 0.3833], ["O", 0.6617, 0.7907, 0.2815], ["O", 0.0684, 0.9223, 0.1801], ["Si", 0.9137, 0.4976, 0.7483], ["Si", 0.5414, 0.5118, 0.4633], ["La", 0.9602, 0.5425, 0.0907], ["O", 0.2599, 0.1553, 0.2121], ["O", 0.8019, 0.3955, 0.1533], ["O", 0.0503, 0.1149, 0.0116], ["Si", 0.5496, 0.3091, 0.8563], ["O", 0.8607, 0.3664, 0.7439], ["O", 0.4478, 0.6103, 0.4443], ["O", 0.692, 0.8799, 0.8328], ["O", 0.6554, 0.5892, 0.4419], ["Si", 0.12, 0.4301, 0.3199]]}, "run_times": ["r²SCAN and HSE06 on the channel's crystal in our DFT code (8 atoms): 8 s on 16 vCPUs (Intel Xeon).", "melt, quench and vibrations of the glass with PET-MAD, 6 runs (112 atoms): 1,949 to 2,708 s each on 4 vCPUs (AMD EPYC).", "r²SCAN relaxation of the glass in our DFT code, 6 runs (112 atoms): 209 to 543 s each on 16 vCPUs (AMD EPYC).", "levels of the glass in our DFT code, once with HSE06 and twice with dielectric-dependent PBE0, 6 runs (112 atoms): 307 to 638 s each on 16 vCPUs (AMD EPYC).", "melt and quench of the insulator on the channel with PET-MAD, 10 runs (278 atoms): 649 to 1,363 s each on 16 vCPUs (AMD EPYC, Intel Xeon).", "r²SCAN relaxation of the stack in our DFT code, 10 runs (374 atoms): 213 to 959 s each on 16 vCPUs (AMD EPYC, Intel Xeon)."]}